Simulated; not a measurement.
{"formula": "TmAcWO6", "space_group": "P312", "property": "point defect", "of": {"defect": "Tm on W's site"}, "method": {"name": "r²SCAN supercell at one k-point, searched from several starting structures in PBEsol, relaxed in VASP, given its energies by single points in our DFT code, corrected for its size, and set against HSE06's band edges, with the 4f electrons of Tm held in the core, as many as Tm³⁺ has", "program": "VASP 6.6.1 for the supercells' structures, with our DFT code for their energies, our DFT code for the band edges and the permittivity, and pydefect 0.10.1 for the correction", "known_error": "This sort of defect wasn't checked systematically, but donors' levels deeper than 0.1 eV were 0.4 eV from measured ones on average, and anion vacancies' 0.6 eV; any level at which the 4f shell of Tm gains or loses an electron is missing, and so is any charge that needs one, and localised holes were up to 0.8 eV too deep; formation energies were 0.5 eV off for Schottky and Frenkel pairs, nearly all in halides, and a like calculation of neutral oxygen vacancies was 0.8 eV off. All those tests but the oxygen vacancies' had VASP's energies for the supercells, and not our DFT code's. The cells weren't relaxed again in our DFT code, which would usually change the energies only slightly. A capture's relaxation and emission peak are more sensitive to that."}, "notes": ["Charges from +3 to −3 were calculated, in a supercell of 54 atoms whose images lie 9.5 Å apart. There, at one mean-value k-point, away from Γ, VASP relaxed 25 defect structures with PBEsol, and then, with r²SCAN, the best at each charge that the defect held. A relaxation stops, often at its first step in the second functional, once it is predicted to gain under 4 meV more in the first or 8 meV in the second, and that gain is counted. One that runs out of steps may have up to 50 meV left. The size correction (after Kumagai and Oba) uses a static permittivity of 22 to 23 by axis.", "The remaining notes are on the crystal's structure and ground state.", "Tm is calculated as trivalent, with its 4f electrons held in the core, so their moment and levels are left out. Its PAW file is pslibrary's, regenerated with an added f projector that was set by agreement with VASP.", "Tm's empty 4f level may really lie below the conduction band, and narrow the gap.", "The gap in r²SCAN is usually too narrow, unless a real 4f level lies inside it.", "The ground state's values with spin–orbit coupling are our DFT code's without it, plus the changes that VASP finds in r²SCAN, since our DFT code can't add it with our PAW files that hold 4f electrons in the core."], "caution": "Some of these results are doubtful; see the notes after them.", "values": {"host_band_gap_eV": 4.68, "stable_charges": null, "transition_levels": [{"charges": "0/-1", "above_valence_band_eV": null, "below_conduction_band_eV": null}, {"charges": "-1/-2", "above_valence_band_eV": null, "below_conduction_band_eV": null}, {"charges": "-2/-3", "above_valence_band_eV": null, "below_conduction_band_eV": null}], "formation_energy_with_fermi_level_at_valence_band_top_eV": {"0": null, "-1": 6.33, "-2": 7.99, "-3": 9.69}, "formation_energy_with_fermi_level_in_mid_gap_eV": 2.67, "growth_for_these_energies": {"favours_the_defect": "most", "chemical_potentials_from_elements_at_0_K_eV": {"Tm": -8.42, "W": -7.17}, "in_equilibrium_with": ["the phases into which the crystal would decompose, in its place", "O₂ gas at 1000 K and 1 bar", "solid Ac₂WO₆ (structure by analogy)", "solid Ac₂W₂O₉ (structure by analogy)", "solid Tm₆WO₁₂ from the Materials Project"]}, "opposite_growth": {"chemical_potentials_from_elements_at_0_K_eV": {"Tm": -4.84, "W": 0.0}, "in_equilibrium_with": ["the phases into which the crystal would decompose, in its place", "elemental W", "solid Ac₂WO₆ (structure by analogy)", "solid Ac₂W₂O₉ (structure by analogy)", "solid Tm₆WO₁₂ from the Materials Project"], "adds_to_formation_energy_eV": 3.58}, "unpaired_electrons_outside_4f_shells": {"0": null, "-1": 0, "-2": 1, "-3": 0}, "capture_of_a_carrier": {"charge_before": -2, "captures": "electron", "zero_phonon_line_eV": 2.97, "relaxation_energy_eV": 1.15, "mean_phonon_energy_meV": 37, "huang_rhys_factor": 31.4, "classical_barrier_to_nonradiative_capture_eV": 0.72, "emission_peak_if_radiative_eV": 1.82, "emission_width_at_300_K_eV": 0.62}}, "structure": {"cell": {"a": 5.498, "c": 5.224}, "sites": [["Tm", "1a", 0, 0, 0], ["Ac", "1d", "1/3", "2/3", 0.5], ["W", "1e", "2/3", "1/3", 0], ["O", "6l", 0.3692, 0.0546, 0.7906]], "relaxed_in": "r²SCAN", "starting_structure": "a calculated one from the Alexandria database"}, "ground_state": {"method": "r²SCAN", "program": "our DFT code", "energy_above_hull_meV_per_atom": 65, "magnetic_order_without_4f_moments": "none"}, "notes_on_the_results": {"notes": ["Aligned by the mean electrostatic potential, HSE06's valence-band top lies 0.70 eV below r²SCAN's, and its conduction-band bottom 0.42 eV above r²SCAN's, whose gap is 3.56 eV with the supercell's settings. These values leave out spin–orbit coupling, which narrows the ground state's gap by 0.13 eV. The 4f electrons of Tm are held in the core, so any band edge, level or trapping that they would bring is left out. Unless it is said below, a deep level stays put while those edges move, so its depth changes by that edge's shift.", "The formation energies and levels are from single points in our DFT code with r²SCAN, at the same k-point, on the structures that VASP relaxed: the perfect cell's and the defect's at charges of +3, +1, 0, −1, −2 and −3, and also as the trapped hole distorts it. The elements' energies are our DFT code's too, as the chemical potentials are. The structures, the spins, the orbitals that decide which states count and the relaxation that follows a capture are VASP's. So are r²SCAN's own gap and band edges above, and the energy by which the perfect crystal traps a carrier, which therefore compares only roughly with the energies here. Our DFT code holds the 4f electrons of Tm in the core too, with an f projector that was set by agreement with VASP.", "At the level (−2/−3) the hole is localised on a single O (one with 1 Ac and 2 Tm neighbours). Its energy is taken from the orbital that it empties, in the distorted cell with that orbital filled, since r²SCAN would spread it out, and moves with the valence-band top from r²SCAN to HSE06.", "At a charge of −3, it has 6 O at 2.20 Å, where W had 6 O at 1.93 Å. At a charge of −1, it has 6 O at 2.09 to 2.28 Å, where W had 6 O at 1.93 Å, and lies 0.3 Å off the site, and 2 O atoms have moved 0.8 to 0.9 Å off their sites, and two O have formed a bond of 1.52 Å. At a charge of 0, with one unpaired electron and 53% of the atoms' spin on two O, it has 6 O at 2.08 to 2.29 Å, where W had 6 O at 1.93 Å, and lies 0.3 Å off the site, and 2 O atoms have moved 0.8 to 0.9 Å off their sites, and two O have formed a bond of 1.48 Å. At a charge of −2 the defect has the localised hole. 76% of its orbital is on one O. The O's 2 bonds to Tm, of 2.11 to 2.19 Å, lengthen by 0.13 Å, and its bond to Ac, of 2.34 Å, lengthens by 0.22 Å.", "These energies put the crystal 65 meV per atom above its competing phases of other formulas, so it is taken as level with them, which narrows the chemical potentials' range or fixes them.", "At a charge of −2 the defect can capture an electron from the conduction-band bottom, which frees 2.97 eV. The atoms then move, by 5.2 amu^½ Å in mass-weighted distance, and give 1.15 eV to phonons, so the emission peaks at 1.82 eV. Of that relaxation, 0.38 eV is the correction for the cell's size, mostly for the ions' polarisation beyond it. The motion and its forces are only those within the cell. By the forces that set off that motion, the phonons' mean energy is 37 meV, and so the Huang–Rhys factor is 31. That makes the band 0.49 eV wide at half its height in the cold, and 0.62 eV at 300 K. The two states' parabolas cross 0.72 eV up, which is the classical barrier to capture without light. Any error in HSE06's gap passes into these energies. Stiff modes rule the phonons' mean energy, so the Huang–Rhys factor is a lower bound. This isn't the light of a transition within Tm's own d or f shells, which wasn't calculated. The electron is taken from its band's edge, though by this method it first traps itself in this crystal, by 0.66 eV, which would lower the zero-phonon line by as much. In our tests in GaN, this method's emission peaks were 0.15 to 0.9 eV too low.", "By this method a hole also traps itself in the perfect crystal, by 0.78 eV, so no more than the rest of its depth binds it to the defect.", "O₂ is taken as no richer than at 1000 K and 1 bar, and all else is at 0 K. With the Fermi level near enough to the conduction-band bottom its energy is below zero, so it would form until it had pushed the Fermi level back. No growth is in equilibrium with so unstable a crystal. Its own atoms' chemical potentials are on average 0.07 eV higher than those that are used, and one element's may be many times that, which would shift the formation energies, but not the levels.", "The charge −2 is stable by only 0.02 eV, which is within this method's error, so it may not be stable at all. This Tm has no valence electron left to give once the defect's charge is −3, so at −1 the further holes are on the host's atoms. Only the nearest neighbours are listed, so longer bonds may be left out. In such a compound of W, HSE06's gap may be too wide as well as too narrow, and the levels' depths err with it. The edges' error also passes into the formation energies of charged states, and of those with a shallow or localised carrier.", "At some charges this defect may be lower with a carrier that traps itself beside it, since such a trap wasn't sought at every charge. So the values that this is likeliest to change aren't given, and the others are for the structures that were found."]}, "run_times": {"this_property": ["Our DFT code, r²SCAN single point (9 atoms, 81 k-points): 8 s on 4 vCPUs (Intel Xeon).", "Our DFT code, r²SCAN single point, 8 runs (54 atoms, 1 k-point): from 12 s to 31 s (spin-polarised, charged cell) on 16 vCPUs (Intel Xeon), summing to 2.7 min.", "Our DFT code, HSE06 single point with band energies (9 atoms, 4×4×4 k-mesh, bands at 1 k-point): 1.9 min on 16 vCPUs (Intel Xeon).", "Our DFT code, r²SCAN single point with band energies (9 atoms, 150 k-points, bands at 4 k-points): 15 s on 4 vCPUs (Intel Xeon).", "Our DFT code, r²SCAN single point with band energies (9 atoms, 150 k-points, bands at 16 k-points): 16 s on 16 vCPUs (Intel Xeon).", "Our DFT code, r²SCAN DFPT Γ-point phonons, permittivity and Born charges with their ground state (9 atoms, 81 k-points, 160-point k-mesh for the field's response in a reduced basis, 432-point k-mesh for the sum of the electric susceptibility): 3.6 min on 16 vCPUs (Intel Xeon).", "pydefect, finite-size charge corrections, 36 runs: 2 to 4 s each on 4 vCPUs (AMD EPYC), summing to 1.8 min.", "Its runs, timed or not, include those on the perfect crystal, and any on an element, but not those behind its hull of competing phases."]}}